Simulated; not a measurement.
{"formula": "Ra2Cu2PuSe5", "space_group": "C2/m", "property": "electric field gradients and quadrupole couplings", "method": {"name": "r²SCAN+rVV10", "program": "dft", "known_error": "In our tests on 74 crystals, none a known magnet or with a U, 83 quadrupole couplings lay typically 10% from the measured ones, but small ones can be far off, and in four salts with nearly degenerate d orbitals Fe's Mössbauer splittings were mostly 1.6 to 3 times too large."}, "notes": ["The gradients are for atoms at rest. Vzz is the tensor's principal value of largest size. A coupling is the size of eQVzz/h, for the isotope's tabulated quadrupole moment Q (Stone, IAEA, INDC(NDS)-0833, 2021). A site's number counts its element's sites in the structure's order.", "Spin–orbit coupling is left out, which can move the gradients at and beside Pu. In our tests it moved some heavy elements' by next to nothing, and Bi's in Bi₂Se₃ by over half.", "We haven't compared a gradient at Ra with measurement, so the known error doesn't cover it.", "The gradients are those of the magnetic state, whose order, uneven filling of the orbitals or slight distortion can give a site a gradient or an asymmetry that the structure's symmetry forbids. Where it makes a site's atoms differ, the largest is given. An NQR line leaves out the hyperfine field of that order, which would split it.", "The remaining notes are on the crystal's structure and ground state.", "Nearly all the compounds of Ra from which the hull is built are copies of like elements' compounds, so a missing competing phase is likelier than usual.", "A partly filled 5f shell has several states in r²SCAN, and a calculation can end in one that is up to 0.1 eV per atom above the lowest, with another gap and another ranking of the magnetic orders.", "r²SCAN puts the filled 5f levels of plutonium too high and the empty ones too low, so the real gap may be much wider than r²SCAN's.", "The ground state's band edges weren't searched for again with spin–orbit coupling, so its gap with that may be too wide. The ground state's two gaps alone don't show whether spin–orbit coupling has inverted the bands.", "r²SCAN+rVV10 can choose the wrong magnetic order, or give one to a crystal that really has none."], "caution": "The crystal's structure or ground state is in some doubt; see the notes after the results.", "values": {"sites": {"Ra": {"Vzz_1e21_V_per_m2": -12.3, "asymmetry": 0.4}, "Cu": {"Vzz_1e21_V_per_m2": 2.08, "asymmetry": 0.25, "Vzz_axis": "towards a neighbouring Se", "isotope": "63Cu", "quadrupole_coupling_size_MHz": 11.1, "highest_NQR_line_MHz": 5.6}, "Pu": {"Vzz_1e21_V_per_m2": null}, "Se1": {"Vzz_1e21_V_per_m2": 17.5, "asymmetry": 0.35}, "Se2": {"Vzz_1e21_V_per_m2": 12.2, "asymmetry": 0.34}, "Se3": {"Vzz_1e21_V_per_m2": 6.34, "asymmetry": 0.31}}}, "structure": {"cell": {"a": 14.336, "b": 4.268, "c": 9.738, "beta": 115.6}, "sites": [["Ra", "4i", 0.1775, 0, 0.702], ["Cu", "4i", 0.4503, 0, 0.7092], ["Pu", "2a", 0, 0, 0], ["Se", "2d", 0, 0.5, 0.5], ["Se", "4i", 0.1417, 0, 0.31], ["Se", "4i", 0.3872, 0, 0.0612]], "relaxed_in": "r²SCAN+rVV10", "starting_structure": "a guess, made by putting other elements into another crystal's structure, with its cell estimated from like compounds, by learned potentials and a fit to DFT's volumes"}, "ground_state": {"method": "r²SCAN+rVV10", "program": "dft", "energy_above_hull_meV_per_atom": 0, "magnetic_order": "antiferromagnetic"}, "notes_on_the_results": {"notes": ["In 10²¹ V/m², Vzz comes out as +15.2 (asymmetry 0.48) at Pu. That isn't given as a value, since the f shell may be partly filled, and this calculation can't be relied on for which of its orbitals are filled.", "By Löwdin's projections, Cu's d orbitals hold 9.75 electrons, and dxy + dx²−y² − (dxz + dyz)/2 − dz² is +0.03, with z along the axis of Vzz. These counts move charge from anions to cations, so they compare only between sites with like neighbours, and to about 0.03 electron. A positive imbalance makes Vzz more positive, but uneven p orbitals, which aren't counted, often outweigh it.", "The remaining notes are on the crystal's structure and ground state.", "The ground state's moments on plutonium are the spins alone, without the orbital moments that spin–orbit coupling brings. The real moments on plutonium, and their order, may be quite different, or they may vanish.", "In its magnetic order, a distortion shifts atoms by up to 0.01 Å, which is averaged out in the structure that is given."]}, "run_times": {"this_property": ["r²SCAN+rVV10 single point with electric field gradients (20 atoms, 200 k-points, spin-polarised): 8.2 min on 16 vCPUs (Intel Xeon).", "r²SCAN+rVV10 single point (20 atoms, 200 k-points, spin-polarised): 9.2 min on 16 vCPUs (Intel Xeon).", "Together these used 4.6 vCPU-hours."]}}